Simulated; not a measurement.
{"formula": "K2IrCl4F2", "space_group": "I4/mmm", "property": "band gap", "method": {"name": "HSE06, without phonons or spin–orbit coupling", "program": "The DFT code (and the DFT code for the ground state's spin–orbit coupling)", "known_error": "In our one test on a magnet of a 4d or 5d metal HSE06's gap was about 2 eV wider than the measured one, and in 44 magnetic insulators of 3d metals it missed by 0.7 eV on average."}, "notes": ["Whether the gap is direct is judged in the zone of the magnetic cell, which is twice as large as the crystal's primitive cell and folds its bands.", "HSE06 with spin–orbit coupling isn't set up here for magnets.", "Spin–orbit coupling, which is left out, may change this gap.", "An atomic sphere holds only a third to three quarters of a 4d or 5d ion's spin.", "The remaining notes are on the crystal's structure and ground state.", "The magnetic orders were compared without spin–orbit coupling, which is strong on Ir, and can change which is lowest.", "r²SCAN can choose the wrong magnetic order, or give one to a crystal that really has none."], "caution": "The crystal's structure or ground state is in some doubt; see the notes after the results.", "structure": {"cell": {"a": 6.887, "c": 8.876}, "sites": [["K", "4d", 0, 0.5, 0.25], ["Ir", "2a", 0, 0, 0], ["Cl", "8h", 0.2395, 0.2395, 0], ["F", "4e", 0, 0, 0.2178]], "relaxed_in": "r²SCAN", "starting_structure": "a calculated one, made by putting other elements into a structure from the Materials Project or the Crystallography Open Database and relaxing it with the learned potential PET-OMat"}, "values": {"band_gap_eV": 1.77, "gap_type": "indirect, but nearly direct", "least_direct_gap_eV": 1.79, "band_gap_with_spin_orbit_eV": null, "sizes_of_the_largest_moments_within_atomic_spheres_μB": {"Ir": 0.52}}, "ground_state": {"method": "r²SCAN", "program": "The DFT code, and the DFT code for spin–orbit coupling, in r²SCAN's locally collinear form", "energy_above_hull_meV_per_atom": 21, "band_gap_eV": 0.37, "band_gap_with_spin_orbit_eV": 0.49, "magnetic_order": "antiferromagnetic"}, "notes_on_the_results": {"notes": ["The remaining notes are on the crystal's structure and ground state.", "In its magnetic order, a distortion strains the crystal by up to 2.9% and shifts atoms by up to 0.05 Å, which is averaged out in the structure that is given.", "The two runs' gaps are 0.51 eV with the coupling and 0.40 eV without it, and the gap that is given adds that change to the ground state's own.", "With spin–orbit coupling, Ir's spin density can point many ways within each atom, and r²SCAN has no unique form for that. The run with it takes the locally collinear form, which follows the spin's direction at each point. The gap and Ir's spin can depend strongly on that choice, and on the code. The projected form, which is the DFT code's default and takes only the spin along one axis, tends to give narrower gaps, and the multicollinear form wider ones. None is known to be the most accurate."]}, "run_times": {"this_property": ["HSE06 single point with band energies (18 atoms, 3×3×3 k-mesh, bands at 7 k-points, spin-polarised): 42 s on 16 vCPUs (Intel Xeon)."]}}